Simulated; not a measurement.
{"material": "amorphous Si₅₀Mg₄₀Ti₁₀ oxynitride with 22% N", "family": "silicate, aluminate and oxynitride glasses", "design": {"Al": 0, "Mg": 40, "Sr": 0, "La": 0, "Y": 0, "Sc": 0, "Ta": 0, "Ti": 10, "nitrogen": 22}, "nominal_atomic_percent": {"Si": 20.48, "Mg": 16.38, "Ti": 4.1, "O": 46.05, "N": 12.99}, "method": "A learned potential (a NEP fitted to r²SCAN) cooled 16 melts of about 400 atoms from 3886 K at 7 K/ps in LAMMPS. Anions were kept from pairing in the melts, and any percentage of N in the name is of the anions. The densities and neighbours are the potential's, at 300 K, over the 16 that stayed amorphous. The mean coordination counts the anions around a cation, which lie within 2.7 Å of Mg, 2.1 Å of Si and 2.55 Å of Ti, or 0.1 Å more for nitrogen. The neighbours are counted in the same way. The rest are means over small cells, which the potential quenched faster. r²SCAN in the DFT code relaxed the atoms without spin, in a cell whose volume the potential had set, and HSE06 was run on the result. A gap lies between a cell's highest filled and lowest empty levels at Γ, so tail and defect states count. The formation energy is from the elements' crystals and O₂ and N₂ molecules, with no correction. The quench is many orders of magnitude faster than any real melt's, and the glass has no hydrogen or pores, so a deposited film may be denser or lighter. This composition may crystallise, unmix or lose nitrogen when it is really melted.", "check_against_measurements": {"summary": "This method's density was compared with 56 measurements on bulk silicate, aluminate and oxynitride glasses, of which 23 were new after the potential's last refit. It was 4% low on average and 11% low at worst, in the only glass with Ta, and a change between two glasses was off by 3.7% (root mean square). Only one glass had Ti, and every one with nitrogen also had Mg, Sr, Sc, Y or La. The number density is the same quantity over the known mean mass, so it has the same errors. No deposited film was compared, and nor was any gap, formation energy or coordination number.", "properties": {"density": {"bar": "met", "least_change_taken_as_resolved": "8%"}, "number density": {"bar": "met", "least_change_taken_as_resolved": "8%"}}}, "density_g_per_cm3": {"mean": 2.808, "standard_error": 0.009}, "atoms_per_nm3": {"mean": 80.984, "standard_error": 0.263}, "mean_coordination": {"mean": 4.429, "standard_error": 0.009}, "formation_energy_ev_per_atom": {"mean": -2.508, "standard_error": 0.005}, "r2scan_gap_ev": {"mean": 2.483, "standard_error": 0.157}, "hse06_gap_ev": {"mean": 3.64, "standard_error": 0.173}, "each_glass_density_g_per_cm3": [2.823, 2.768, 2.821, 2.715, 2.823, 2.773, 2.854, 2.829, 2.772, 2.841, 2.816, 2.795, 2.825, 2.83, 2.857, 2.785], "neighbours": {"Mg": {"O": {"number": 4.02, "distance_angstrom": 2.094}, "N": {"number": 0.783, "distance_angstrom": 2.212}}, "Si": {"O": {"number": 2.741, "distance_angstrom": 1.647}, "N": {"number": 1.267, "distance_angstrom": 1.717}}, "Ti": {"O": {"number": 3.523, "distance_angstrom": 1.972}, "N": {"number": 1.515, "distance_angstrom": 2.007}}}, "small_cells": {"asked": 6, "relaxed": 6, "with_hse06": 6, "whose_relaxation_ended_early": 0, "with_crystalline_order": 0}, "run_times": ["a learned potential's quench at 7 K/ps in LAMMPS, 4 melts to a run, 4 runs (400 to 401 atoms): 3,763 to 5,014 s each on 4 vCPUs (AMD EPYC).", "a learned potential's quench of 6 small cells in LAMMPS (78 atoms): 270 s on 4 vCPUs (AMD EPYC).", "r²SCAN relaxation, 6 runs (76 to 78 atoms): 24 to 84 s each on 16 vCPUs (AMD EPYC, Intel Xeon).", "r²SCAN single point, 6 runs (76 to 78 atoms): 5 to 20 s each on 16 vCPUs (AMD EPYC, Intel Xeon).", "HSE06 single point, 6 runs (76 to 78 atoms): 23 to 41 s each on 16 vCPUs (AMD EPYC, Intel Xeon)."]}